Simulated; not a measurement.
{"formula": "Ti4In2ON", "space_group": "P-3m1", "property": "relaxed structure and formation energy", "method": {"name": "r²SCAN", "program": "dft", "known_error": "On compounds other than oxides and halides in our tests, it missed measured formation enthalpies by 0.06 eV per atom and volumes by 1.6% on average. Its competing phases and elements may have used any of our builds. Put on one zero, their energies agreed within 0.13 meV per atom in nine of ten, but about one magnetic run in fifty ended in another state."}, "notes": ["A learned potential took the relaxation's first steps, and DFT finished it. No distortion of lower symmetry was looked for, except any that an order of spins or orbitals brings, so the crystal may be unstable against one.", "The hull is built from a list of measured and predicted phases of these elements, in the same method. Most of those were relaxed by a learned potential and then loosely by DFT, which in a few left the potential's cell as it was.", "In our tests the cohesive energies of 22 transition metals missed by 0.4 eV per atom on average, and a compound carries its elements' errors in proportion.", "The states at the Fermi level are averaged over about 0.1 eV.", "A label such as Ti1 counts that element's sites, in the structure's order.", "Our list of phases has no other structure of this formula, so none was compared."], "structure": {"cell": {"a": 3.051, "c": 14.164}, "sites": [["Ti", "2d", "1/3", "2/3", 0.0845], ["Ti", "2d", "1/3", "2/3", 0.4203], ["In", "2d", "1/3", "2/3", 0.749], ["O", "1a", 0, 0, 0], ["N", "1b", 0, 0, 0.5]], "relaxed_in": "r²SCAN", "before_relaxation": {"source": "a calculated one, made by putting other elements into a structure from the Materials Project or the Crystallography Open Database and relaxing it with the learned potential PET-OMat", "space_group": "P-3m1", "cell": {"a": 3.109, "c": 13.964}, "sites": [["Ti", "2d", "1/3", "2/3", 0.0815], ["Ti", "2d", "1/3", "2/3", 0.4215], ["In", "2d", "1/3", "2/3", 0.7501], ["O", "1a", 0, 0, 0], ["N", "1b", 0, 0, 0.5]]}}, "values": {"formation_energy_eV_per_atom": -1.319, "energy_above_hull_meV_per_atom": 58, "cohesive_energy_eV_per_atom": 5.21, "band_gap_eV": 0.0, "states_at_fermi_level_per_eV_per_atom": 0.62, "unenhanced_sommerfeld_coefficient_mJ_per_K2_per_mol_of_atoms": 1.47, "density_g_per_cm3": 6.56, "volume_Å3_per_atom": 14.27, "magnetic_order": "none", "dimensions_of_bonding": 3, "is_polar": false, "nearest_neighbours_Å": {"Ti–N": 2.09, "Ti–O": 2.13, "Ti–In": 2.94}, "neighbours": {"Ti1": "3 O at 2.13 Å, 3 In at 2.94 Å and 9 Ti (3 at 2.97 and 6 at 3.05 Å)", "Ti2": "3 N at 2.09 Å, 9 Ti (3 at 2.86 and 6 at 3.05 Å) and 3 In at 2.97 Å", "In": "6 Ti (3 at 2.94 and 3 at 2.97 Å) and 6 In at 3.05 Å [anticuboctahedron]", "O": "6 Ti at 2.13 Å [OTi₆ octahedron]", "N": "6 Ti at 2.09 Å [NTi₆ octahedron, angles 86 to 94°]"}, "lowest_mixture_of_other_formulas": [{"formula": "Ti2InN", "space_group": "P6_3/mmc", "share_of_atoms": 0.5, "formation_energy_eV_per_atom": -1.21, "structure_is_from": "the Materials Project"}, {"formula": "Ti2O", "space_group": "Pnnm", "share_of_atoms": 0.225, "formation_energy_eV_per_atom": -1.986, "structure_is_by_analogy": true}, {"formula": "Ti2In5", "space_group": "P4/mbm", "share_of_atoms": 0.175, "formation_energy_eV_per_atom": -0.251, "structure_is_from": "the Materials Project"}, {"formula": "TiO", "space_group": "P-62m", "share_of_atoms": 0.1, "formation_energy_eV_per_atom": -2.804, "structure_is_from": "the Materials Project"}], "energy_above_that_mixture_meV_per_atom": 58}, "notes_on_the_results": {"notes": ["Through its 3 O, Ti1 shares edges with 3 Ti, and corners with 9 Ti (Ti–O–Ti 91 to 180°). Through its 3 N, Ti2 shares edges with 3 Ti, and corners with 9 Ti (Ti–N–Ti 94 to 180°). That count leaves out In.", "The formation energy is relative to ω-Ti (lower in r²SCAN than its usual form), tetragonal In, O₂ molecules and N₂ molecules.", "No lower state came from starting with parallel or opposed spins."]}, "run_times": {"relaxation_and_ground_state": ["r²SCAN single point, 10 runs (8 atoms): from 8 s (288 k-points, light settings) to 28 s (288 k-points, spin-polarised, light settings) on 4 vCPUs (Intel Xeon), summing to 2.8 min.", "r²SCAN single point (16 atoms, 144 k-points, spin-polarised, light settings): 14 s on 16 vCPUs (Intel Xeon).", "r²SCAN relaxation, 2 runs (8 atoms): 10 s (972 k-points, 5 steps) and 12 s (432 k-points, 7 steps) on 16 vCPUs (Intel Xeon).", "r²SCAN single point with band energies (8 atoms, 441 k-points, bands at 192 k-points): 23 s on 4 vCPUs (Intel Xeon).", "Together these used 22 vCPU-minutes."]}}